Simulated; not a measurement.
{"formula": "SrRh2O4", "space_group": "Pmmn", "property": "refractive index and optical absorption", "method": {"name": "r²SCAN by independent particles, moved to HSE06's gap, without excitons, local fields, phonons or spin–orbit coupling", "program": "dft", "known_error": "In our tests on 54 crystals with direct gaps over 1.2 eV, it missed the refractive index measured below the gap by 3% on average, while Abbe numbers were about a quarter too high, and absorption near the edge was often only half the measured."}, "notes": ["If this gap lies between the filled and the empty d levels of Rh, excitations within that shell can absorb light far below it.", "The onsets share the error of HSE06's gap. In our tests on 13 compounds of Ru, Rh or Os without moments, to which it gave under 2.3 eV, HSE06's gap was always wider than the measured one, by 0.35 eV on average.", "Coordinates of k are in the reciprocal axes of the conventional cell.", "The remaining notes are on the crystal's structure and ground state.", "In our tests on compounds of Rh, Ir, Pd, Pt or Au with oxygen or a halogen, the gap in r²SCAN was typically 30 to 50% narrower than HSE06's, which may itself be too wide."], "caution": "The crystal's structure or ground state is in some doubt; see the notes after the results.", "values": {"refractive_index_at_long_wavelengths": 2.29, "electronic_permittivity": 5.24, "refractive_index_at_589_nm": 2.39, "refractive_index_at_589_nm_by_polarisation": {"along a": 2.48, "along b": 2.21, "along c": 2.49}, "birefringence_at_long_wavelengths": 0.231, "birefringence_at_589_nm": 0.28, "abbe_number": 15, "onset_of_direct_absorption_at_1_per_μm_eV": 3.32, "onset_above_band_gap_eV": 0.13, "onset_of_direct_absorption_at_10_per_μm_eV": 3.78, "direct_absorption_at_589_nm_per_μm": 0, "efficiency_of_an_ideal_solar_cell_0.5_μm_thick_by_direct_absorption_percent": 2.2}, "structure": {"origin_choice": 2, "cell": {"a": 6.176, "b": 11.326, "c": 5.357}, "sites": [["Sr", "2a", 0.25, 0.25, 0.1433], ["Sr", "2b", 0.25, 0.75, 0.463], ["Rh", "4c", 0, 0, 0], ["Rh", "4e", 0.25, 0.0055, 0.502], ["O", "4e", 0.25, 0.0923, 0.8355], ["O", "4e", 0.25, 0.5861, 0.1706], ["O", "8g", 0.0039, 0.5939, 0.6658]], "relaxed_in": "r²SCAN", "starting_structure": "a calculated one from the Materials Project"}, "ground_state": {"method": "r²SCAN", "program": "dft", "energy_above_hull_meV_per_atom": 5, "magnetic_order": "none"}, "notes_on_the_results": {"notes": ["Every transition is moved up by 1.48 eV, which makes the least direct gap 3.21 eV, as in HSE06. The band gap in HSE06 is 3.18 eV, and without phonons nothing is absorbed between the two.", "The transition across r²SCAN's least direct gap, at the zone-boundary point k = (0, 0, 0.5), is forbidden or nearly so: its Kane energy 2|p|²/m is under 0.01 eV. The first transition at that point whose mean Kane energy is 1 eV or more lies 1.62 eV higher.", "Some polarisation reaches 1 per μm at 3.27 eV, and at 3.37 eV all of them do, a spread of 0.10 eV. By axis, it is first reached at 3.37 eV along a, 3.27 eV along b and 3.35 eV along c.", "Up to 10 eV, the mean ε₂, smoothed, has peaks of 5.1 at 4.2 eV, 9.3 at 7.4 eV and 8.4 at 8.3 eV.", "Sunlight (AM1.5G) offers 1.1 mA/cm² above the band gap of 3.18 eV, of which a film 500 nm thick on a mirror, with no reflection at its front, absorbs 0.8. With only the radiative loss of a perfect absorber with that gap, a film's efficiency would be 2.2%.", "The remaining notes are on the crystal's structure and ground state.", "The crystal lies 5 meV per atom above another structure of this formula, one built by analogy with a form of CaRh₂O₄, in space group Pnma."]}, "run_times": {"this_property": ["HSE06 single point with band energies (28 atoms, 24 k-points, bands at 8 k-points): 72 s on 16 vCPUs (AMD EPYC).", "r²SCAN single point with independent-particle optics, 2 runs (28 atoms, 48 k-points): 65 s (1 k-point for the optics, 100 empty bands) and 26 min (142 empty bands) on 4 vCPUs (AMD EPYC).", "Together these used 2.1 vCPU-hours."]}}